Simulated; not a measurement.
{"formula": "Mn4Zn5Ga2", "space_group": "P2/m", "property": "orbital make-up of the electronic states", "method": {"name": "r²SCAN, with Löwdin's projections of the states", "program": "our DFT code", "known_error": "In our tests on 61 crystals, our DFT code and VASP agreed within 0.05 eV on a centre and 1 point on a share nine times in ten, but another choice of orbitals often changes a share by 10 to 60% of itself, and typically moves a centre by 0.1 eV, or by 0.3 for an early metal's d and 0.7 for a metal's p."}, "notes": ["Our DFT code projects the states on free atoms' orbitals, made orthogonal by Löwdin's method, and our own script averages over energy, so counts and shares are approximate.", "A shell's centre is the mean energy of the middle 80% of its filled states, over all its element's atoms, and its marks are the means around their 10% and 90% points. Its count includes its share of the bonds, so a formally empty shell has one too.", "In our tests against measurement (in arXiv:1505.05245 and arXiv:2007.11150), r²SCAN put the d states of Zn and Cd 1.6 to 3.2 eV too high.", "Energies are from the Fermi level, and states are counted down to −12 eV, or −17 for Zn 3d, Ga 4s and Ga 4p. A shell may have gaps between its marks, so its centre is a mean and needn't be a level. Weight in a distant band can pull a mark far out, and the centre too.", "Densities of states are of both spins, and are converged to about 5%, except beside narrow peaks and in dips. Those at the Fermi level are averaged over about 0.1 eV, so beside a steep edge they take in its tail.", "The rest of the states lies in shells that aren't named, such as most elements' outer s, or in no orbital, as between the atoms. Most metals' empty p shells aren't projected on, so their neighbours' counts and shares take in part of that weight.", "The remaining notes are on the crystal's structure and ground state.", "r²SCAN can give a metal moments that are too large, or that the real one lacks, and can choose the wrong order.", "r²SCAN's large moments on Mn made several metals' volumes over 5% too large in our tests."], "values": {"filled_shells": {"Mn 3d": {"electrons_per_atom": 5.7, "centre_eV": -2.97, "lower_mark_eV": -4.6, "upper_mark_eV": -1.1}, "Zn 3d": {"electrons_per_atom": 10.0, "centre_eV": -7.64, "lower_mark_eV": -8.1, "upper_mark_eV": -7.2}, "Ga 4s": {"electrons_per_atom": 1.3, "centre_eV": -7.26, "lower_mark_eV": -10.7, "upper_mark_eV": -2.2}, "Ga 4p": {"electrons_per_atom": 2.9, "centre_eV": -4.13, "lower_mark_eV": -8.5, "upper_mark_eV": -1.0}}, "states_at_the_fermi_level_per_eV_per_atom": 0.48, "mean_states_per_eV_per_atom_in_ranges_from_the_fermi_level": {"−1.5 to 0 eV": 0.42, "−0.3 to 0 eV": 0.44, "0 to 0.3 eV": 0.49, "0 to 1.5 eV": 0.5}, "shares_at_the_fermi_level_percent": {"Mn 3d": 56, "Ga 4p": 10, "Ga 4s": 2, "Zn 3d": 1, "the rest": 31}, "states_at_the_fermi_level_per_eV_per_atom_of_its_element": {"Mn 3d": 0.75, "Zn 3d": 0.011, "Ga 4s": 0.05, "Ga 4p": 0.26}}, "structure": {"cell": {"a": 6.699, "b": 2.786, "c": 8.657, "beta": 95.5}, "sites": [["Mn", "2m", 0.2136, 0, 0.559], ["Mn", "2m", 0.3331, 0, 0.1071], ["Zn", "1b", 0, 0.5, 0], ["Zn", "2n", 0.0545, 0.5, 0.2972], ["Zn", "2n", 0.3102, 0.5, 0.8409], ["Ga", "2n", 0.435, 0.5, 0.3594]], "relaxed_in": "r²SCAN", "starting_structure": "a calculated one from the Alexandria database"}, "ground_state": {"method": "r²SCAN", "program": "our DFT code", "energy_above_hull_meV_per_atom": 64, "magnetic_order": "antiferromagnetic"}, "notes_on_the_results": {"notes": ["Within 1.5 eV of the Fermi level the density of states, per eV and atom and averaged over about 0.1 eV, is highest (0.62) at +1.45 eV. Within 1.5 eV of the Fermi level it is lowest (0.36) at −0.65 eV."]}, "run_times": {"this_property": ["Our DFT code, r²SCAN single point with density of states (22 atoms, 208 k-points, 966-point k-mesh for the density of states, spin-polarised): 4.5 min on 16 vCPUs (Intel Xeon)."]}}